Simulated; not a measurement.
{"formula": "YWO4", "space_group": "C2", "property": "altermagnetism and spin splitting", "method": {"name": "r²SCAN+U (U = 3 eV on W)", "program": "dft", "known_error": "Its classing of a given order agreed with a second analysis for all 137 antiferromagnets in our tests, so it is as sure as the calculated order and structure."}, "notes": ["The values leave out spin–orbit coupling.", "The remaining notes are on the crystal's structure and ground state.", "The gap in r²SCAN+U may be too narrow, but a U on Mo or W can also open a gap in a crystal that is really a metal.", "The magnetic orders were compared without spin–orbit coupling, which is strong on W, and can change which is lowest.", "r²SCAN+U can choose the wrong magnetic order, or give one to a crystal that really has none."], "caution": "The crystal's structure or ground state is in some doubt; see the notes after the results.", "structure": {"cell": {"a": 6.908, "b": 10.954, "c": 5.079, "beta": 130.28}, "sites": [["Y", "2a", 0, 0, 0], ["Y", "2b", 0, 0.2693, 0.5], ["W", "2a", 0, 0.5343, 0], ["W", "2b", 0, 0.7272, 0.5], ["O", "4c", 0.147, 0.8394, 0.417], ["O", "4c", 0.1556, 0.4195, 0.8922], ["O", "4c", 0.235, 0.6654, 0.9513], ["O", "4c", 0.2421, 0.6066, 0.4748]], "relaxed_in": "r²SCAN+U (U = 3 eV on W)", "starting_structure": "a calculated one from the Alexandria database"}, "values": {"is_altermagnet": false, "largest_spin_moment_within_a_sphere_μB": 0.83}, "ground_state": {"method": "r²SCAN+U", "program": "dft", "energy_above_hull_meV_per_atom": 46, "magnetic_order": "antiferromagnetic"}, "notes_on_the_results": {"notes": ["In the calculated order, spins are opposed in all of the W1–W1 pairs at 5.08 Å and in all at 5.31 Å. An element's sites are numbered as they come in the structure. The real crystal's pattern can be another.", "It isn't an altermagnet, since a translation takes one spin's atoms to the other's, which makes the two spins' bands the same at every k-point. None of the orders that were searched is one.", "The remaining notes are on the crystal's structure and ground state.", "Another structure of this formula, one built by analogy in space group P2/c, lies 42 meV per atom below the crystal."]}}